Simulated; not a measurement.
{"formula": "Ca2Ir3PdGa4", "space_group": "P-4m2", "property": "Mössbauer parameters", "of": {"nucleus": "193Ir"}, "method": {"name": "r²SCAN", "program": "dft", "known_error": "These runs use's own PAW data, which differ from the ground state's."}, "notes": ["Spin–orbit coupling is left out, which can move the gradients at and beside Ir. In our tests it moved some heavy elements' by next to nothing, and Bi's in Bi₂Se₃ by over half."], "values": {"sites": {"Ir1": {"isomer_shift_mm_per_s": -0.11, "quadrupole_splitting_mm_per_s": 2.59, "Vzz_1e21_V_per_m2": 16.8, "asymmetry": 0, "Vzz_axis": "along c"}, "Ir2": {"isomer_shift_mm_per_s": 1.13, "quadrupole_splitting_mm_per_s": -1.72, "Vzz_1e21_V_per_m2": -11.1, "asymmetry": 0.1, "Vzz_axis": "along c (towards a neighbouring Ga)"}}, "mean_isomer_shift_mm_per_s": 0.72}, "structure": {"cell": {"a": 4.209, "c": 10.284}, "sites": [["Ca", "2g", 0, 0.5, 0.2488], ["Ir", "1a", 0, 0, 0], ["Ir", "2g", 0, 0.5, 0.6318], ["Pd", "1b", 0.5, 0.5, 0], ["Ga", "1c", 0.5, 0.5, 0.5], ["Ga", "1d", 0, 0, 0.5], ["Ga", "2g", 0, 0.5, 0.8704]], "relaxed_in": "r²SCAN", "starting_structure": "a calculated one from the Alexandria database"}, "ground_state": {"method": "r²SCAN", "program": "dft", "energy_above_hull_meV_per_atom": 0, "magnetic_order": "none"}, "notes_on_the_results": {"notes": ["The parameters are for atoms at rest. Velocities are for the γ ray of 73 keV. The splitting has the sign of eQVzz, for the ground level's tabulated quadrupole moment Q of +751 mb (Stone, IAEA, INDC(NDS)-0833, 2021). A site's number counts its element's sites in the structure's order.", "By Löwdin's projections in the DFT code, Ir1's d orbitals hold 8.18 electrons, and dxy + dx²−y² − (dxz + dyz)/2 − dz² is −0.12, with z along the axis of Vzz; Ir2's d orbitals hold 8.25 electrons, and dxy + dx²−y² − (dxz + dyz)/2 − dz² is +0.06, with z along the axis of Vzz. These counts move charge from anions to cations, so they compare only between sites with like neighbours, and to about 0.03 electron. A positive imbalance makes Vzz more positive, but uneven p orbitals, which aren't counted, often outweigh it.", "The isomer shift is against Ir metal, from the density at the nucleus by a straight line that is fitted to the measured shifts of 7 sites. So few sites make the known error itself unsure, and five of them are complex ions, which we calculated in salts of our own choice."]}, "run_times": {"this_property": ["r²SCAN single point with electric field gradients (10 atoms, 2,250 k-points): 2.6 min on 4 vCPUs (Intel Xeon).", "r²SCAN single point with electric field gradients on a coarser k-mesh as a check (10 atoms, 1,024 k-points): 60 s on 4 vCPUs (Intel Xeon).", "r²SCAN single point (10 atoms, 486 k-points): 31 s on 4 vCPUs (AMD EPYC).", "Together these used 16 vCPU-minutes."]}}